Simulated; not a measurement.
{"formula": "MnCoAs2", "space_group": "Pnnm", "property": "magnetic ordering temperature, exchange couplings and magnons", "method": {"name": "r²SCAN linear response, with a classical Monte Carlo", "program": "The DFT code and UppASD 6.0.2"}, "notes": ["These values belong to the calculated collinear order, which may well not be the real one, and another order would have others.", "The spins are turned slightly, with all the electrons free to relax, and the energy is mapped on E = −Σ J e·e over pairs of unit vectors, so a positive J favours parallel spins.", "The Curie–Weiss temperature is much rougher than an ordering temperature, and can have the wrong sign where couplings compete.", "A coupling's neighbours are the number of such pairs that an atom of its first site has, on average.", "The remaining notes are on the crystal's structure and ground state.", "The crystal's relaxation began in space group Pmn2_1 with 8 atoms in the primitive cell, and ended within 0.03 Å of the higher symmetry of space group Pnnm.", "r²SCAN puts the magnetic metals Cr, Fe and Co too low in energy beside many of their compounds, so one that has been made can seem unstable, most of all where that element is among its competing phases.", "r²SCAN can give a metal moments that are too large, or that the real one lacks, and can choose the wrong order."], "caution": "Some of these results are doubtful; see the notes after them.", "structure": {"cell": {"a": 5.23, "b": 6.378, "c": 3.723}, "sites": [["Mn", "2a", 0, 0, 0], ["Co", "2d", 0, 0.5, 0.5], ["As", "4g", 0.2348, 0.3387, 0]], "relaxed_in": "r²SCAN", "starting_structure": "a calculated one from the Open Quantum Materials Database"}, "values": {"curie_temperature_K": 700, "mean_field_temperature_K": 879, "curie_weiss_temperature_K": 585, "model_keeps_the_order": true, "magnon_bandwidth_meV": 697, "spin_wave_stiffness_meV_Å2": 661, "exchange_stiffness_pJ_per_m": 18, "mean_spins_with_what_they_induce_μB": {"Mn": 3.3, "Co": 0.98}, "chief_couplings": [{"pair": "Mn–Co", "distance_Å": 2.62, "neighbours": 2, "J_meV": 53.4}, {"pair": "Mn–Co", "distance_Å": 3.69, "neighbours": 4, "J_meV": 3.4}, {"pair": "Mn–Co", "distance_Å": 4.55, "neighbours": 4, "J_meV": 9.9}, {"pair": "Mn–Co", "distance_Å": 6.4, "neighbours": 8, "J_meV": -2.2}, {"pair": "Mn–Mn", "distance_Å": 3.72, "neighbours": 2, "J_meV": 9.7}, {"pair": "Mn–Mn", "distance_Å": 5.23, "neighbours": 2, "J_meV": -7.7}, {"pair": "Co–Co", "distance_Å": 3.72, "neighbours": 2, "J_meV": -4.1}, {"pair": "Co–Co", "distance_Å": 4.52, "neighbours": 8, "J_meV": 11.1}]}, "ground_state": {"method": "r²SCAN", "program": "dft", "energy_above_hull_meV_per_atom": 60, "magnetic_order": "ferromagnetic"}, "notes_on_the_results": {"notes": ["In this calculation it is a metal. The moment on As (0.15 μB) counts as induced, and not as a spin. Induced moments are by Hirshfeld's partitioning.", "All of one atom's couplings add up to: Mn +214, Co +239 meV. The model fades them out between 12 and 24 Å, and each sum is of the faded ones, though the chief couplings are given whole.", "In the model this order is stable against every small turn, so no spiral, canting or other order lies lower.", "Pairs with the small moments of Co carry 81% of the couplings. Such moments change their size as they turn, which the model leaves out, so the temperatures are rough.", "The magnons are from linear spin-wave theory without anisotropy. The higher magnons would be broadened by the electrons' spin flips.", "The response is on a k-mesh of 832 points, with a smearing of 0.1 eV.", "A metal's distant couplings converge slowly. In our test on 142 metals of up to 16 atoms, by the force theorem, a k-mesh 1.5 times as fine, with the couplings faded out by 36 Å, changed the mean-field temperature by a median 1%. It changed those stiffnesses and magnon speeds that we would give as values by a median 3%, and one in ten by over 14%, and it reversed the order's stability against small turns in 9 of the metals."]}, "run_times": {"this_property": ["r²SCAN single point (8 atoms, 120 k-points, spin-polarised, light settings): 12 s on 4 vCPUs (Intel Xeon).", "r²SCAN single point with exchange couplings (8 atoms, 832 k-points, spin-polarised): 6.0 min on 16 vCPUs (Intel Xeon).", "UppASD, classical Heisenberg Monte Carlo temperature scan with the model's ground state and spin waves (4 spins and 3,744 couplings per cell, supercells of some thousands of spins): 9.0 min on 4 vCPUs (AMD EPYC).", "Together these used 2.2 vCPU-hours."]}}